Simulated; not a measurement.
{"formula": "ZnPtF6", "space_group": "R-3", "property": "large polarons", "method": {"name": "r²SCAN, by Fröhlich's model and Feynman's solution of it, from the band masses, the Born charges and the vibrations at Γ", "program": "dft", "known_error": "In our tests on six simple semiconductors and halides, the electrons' coupling lay within 20% of the value that follows from measurements in five (listed by Devreese, arXiv:cond-mat/0004497) and was half of it in CuCl (whose measured phonon we took from memory), and holes, edges of d or f bands and compounds of Pb, Bi or Po weren't tested."}, "notes": ["Spin–orbit coupling is left out. Where an edge is made of the levels of Pt, other than s levels, it can change that carrier's mass severalfold, and the other values change with the mass.", "Masses are in electron masses, at the polar phonons' energy from each band edge, and α is the Fröhlich coupling. The model leaves out short-range forces, which can trap a carrier whatever its α.", "Here k is in the reciprocal vectors of the cell that is given.", "The remaining notes are on the crystal's structure and ground state.", "In our tests on compounds of Rh, Ir, Pd, Pt or Au with oxygen or a halogen, the gap in r²SCAN was typically 30 to 50% narrower than HSE06's, which may itself be too wide.", "With spin–orbit coupling a gap in r²SCAN is usually too narrow, so it needn't be nearer the real one than the gap without."], "structure": {"cell": {"a": 4.97, "c": 13.79}, "sites": [["Zn", "3a", 0, 0, 0], ["Pt", "3b", 0, 0, 0.5], ["F", "18f", 0.0084, 0.3555, 0.2489]], "relaxed_in": "r²SCAN", "starting_structure": "a measured one from the Crystallography Open Database"}, "values": {"electron_frohlich_coupling": 4.4, "electron_polaron_binding_meV": 225, "electron_polaron_mass_m_e": 8.6, "hole_frohlich_coupling": 4.97, "hole_polaron_binding_meV": 257, "hole_polaron_mass_m_e": 16, "mean_longitudinal_polar_phonon_meV": 48}, "ground_state": {"method": "r²SCAN", "program": "dft", "energy_above_hull_meV_per_atom": 0, "magnetic_order": "none"}, "notes_on_the_results": {"notes": ["ε∞ is 3.02 and ε₀ is 5.55, and 1/ε∞ − 1/ε₀, as a mean over directions, is 0.151. The longitudinal polar modes that screen most lie between 25 and 79 meV. One mean stands for them only roughly.", "Electrons, at the zone-boundary point k = (0, 0.5, 1): the conductivity mass is 2.7, and α uses ⟨√m⟩² = 2.8. Summed over the polar modes, α is 4.40, and with a mean phonon of 48 meV the length √(ħ/2mω) is 5.3 Å. The polaron is bound by 225 meV, and its mass is 8.6. By direction and band, the masses run from about 1.7 to 5.7 or more, so one mass stands for them only roughly. So heavy a carrier, with so short a length, may really be a small polaron, which this model doesn't describe.", "Holes, at the zone-boundary point k = (0, 0.5, 1): the conductivity mass is 3.6, and α uses ⟨√m⟩² = 3.6. Summed over the polar modes, α is 4.97, and with a mean phonon of 48 meV the length √(ħ/2mω) is 4.7 Å. The polaron is bound by 257 meV, and its mass is 16. By direction and band, the masses run from about 2.2 to 7.4 or more, so one mass stands for them only roughly. So heavy a carrier, with so short a length, may really be a small polaron, which this model doesn't describe.", "Each band within 0.12 eV of an edge is calculated out to 0.4 Å⁻¹ from it, and interpolated smoothly between the calculated directions. The conductivity mass is from the carriers' mean squared speed in those bands, by Boltzmann's weights. Their kT is set to two fifths of the phonons' energy, so that a parabolic band's current would be carried at that energy.", "For the coupling and the range of masses, a band is taken as a parabola in each direction, which understates α and the polaron's mass where it flattens further out. Where it doesn't reach the phonons' energy, the parabola is fitted where it comes nearest to that, and is rough. In the coupling, a split-off band counts by its Boltzmann factor at 300 K, or is left out if it's over 0.04 eV away and flat in some direction. A polaron's mass is the conductivity mass times the factor that Feynman's whole solution gives for the ellipsoid that best fits its band."]}, "run_times": {"this_property": ["r²SCAN DFPT Γ-point phonons, permittivity and Born charges with their ground state (8 atoms, 196 k-points, 196-point k-mesh for the density and further k-points of its own for the field's response): 17 s on 16 vCPUs (AMD EPYC).", "r²SCAN single point with band energies, 4 runs (8 atoms, 98 k-points): from 4 s (bands at 4 k-points) to 9 s (bands at 189 k-points) on 4 vCPUs (AMD EPYC), summing to 21 s.", "Together these used 5.9 vCPU-minutes."]}}